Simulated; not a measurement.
{"formula": "Zr2AuZn6", "space_group": "P-3m1", "property": "plasma frequency and Fermi velocity", "method": {"name": "r²SCAN", "program": "The DFT code and BoltzTraP2 26.3.1", "known_error": "In our tests on 28 metals, its plasma frequencies missed the measured ones by 13% in the median and were mostly too high, most of all in the magnets Fe and FeSn, at 1.7 and 2.6 times the measured."}, "notes": ["BoltzTraP2 interpolated the bands from 489 irreducible k-points. The sums over the Fermi surface are at 300 K, without spin–orbit coupling. The plasma frequency is Drude's, unscreened. All electrons are taken to have one mean free path λ, which isn't calculated. Correlations that make electrons heavier are left out."], "values": {"plasma_frequency_eV": 4.09, "rms_fermi_velocity_1e5_m_per_s": 4.38, "resistivity_times_mean_free_path_1e-16_ohm_m2": 13.6, "lowest_plasma_frequency_eV": 4.07, "highest_plasma_frequency_eV": 4.11, "resistivity_times_mean_free_path_along_best_axis_1e-16_ohm_m2": 13.2, "resistivity_times_mean_free_path_along_worst_axis_1e-16_ohm_m2": 13.8}, "structure": {"cell": {"a": 5.49, "c": 5.625}, "sites": [["Zr", "2d", "1/3", "2/3", 0.1346], ["Au", "1a", 0, 0, 0], ["Zn", "6i", 0.1806, 0.8194, 0.6653]], "relaxed_in": "r²SCAN", "starting_structure": "a calculated one from the Alexandria database"}, "ground_state": {"method": "r²SCAN", "program": "dft", "energy_above_hull_meV_per_atom": 60, "magnetic_order": "none"}, "notes_on_the_results": {"notes": ["The plasma frequency is 4.07 eV in the ab plane and 4.11 along c, with a root mean square of 4.09. On their own k-mesh, these sums have 0.54 states per eV and atom at the Fermi level.", "The resistivity times λ is 13.8 × 10⁻¹⁶ Ω m² in the ab plane and 13.2 along c, with a harmonic mean of 13.6."]}, "run_times": {"this_property": ["r²SCAN single point with band energies (9 atoms, 336 k-points, bands at 76 k-points): 17 s on 4 vCPUs (AMD EPYC).", "r²SCAN single point with band energies, 4 runs (9 atoms, 336 k-points): from 7 s (bands at 162 k-points) to 19 s (bands at 320 k-points) on 16 vCPUs (AMD EPYC), summing to 54 s.", "BoltzTraP2, band interpolation and Boltzmann transport, 3 runs (9 atoms, 6 bands): from 5 s (162 irreducible k-points) to 6 s (489 irreducible k-points) on 4 vCPUs (AMD EPYC), summing to 17 s.", "Together these used 17 vCPU-minutes."]}}